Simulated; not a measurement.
{"formula": "C18H16O2", "space_group": "P2_1/c", "property": "electric field gradients and quadrupole couplings", "method": {"name": "r²SCAN+rVV10", "program": "dft", "known_error": "In our tests on 74 crystals, 83 quadrupole couplings of various elements lay typically 10% from the measured ones, and within 25% four times in five, though small ones can be far off."}, "notes": ["The gradients are for atoms at rest. Vzz is the tensor's principal value of largest size. A coupling is the size of eQVzz/h, for the isotope's tabulated quadrupole moment Q (Stone, IAEA, INDC(NDS)-0833, 2021). A site's number counts its element's sites in the structure's order.", "Our tests had no ²H. Where water or a CH₃, NH₃ or NH₄ group turns, a measured coupling is an average, and can be far smaller.", "The remaining notes are on the crystal's structure and ground state.", "In a crystal of molecules, the gap in r²SCAN+rVV10 was typically 35 to 45% narrower than by G₀W₀ in our tests."], "values": {"sites": {"C1": {"Vzz_1e21_V_per_m2": 2.51, "asymmetry": 0.66}, "C2": {"Vzz_1e21_V_per_m2": 2.44, "asymmetry": 0.67}, "C3": {"Vzz_1e21_V_per_m2": 2.82, "asymmetry": 0.09}, "C4": {"Vzz_1e21_V_per_m2": -1.1, "asymmetry": 0.41}, "C5": {"Vzz_1e21_V_per_m2": 2.81, "asymmetry": 0.11}, "C6": {"Vzz_1e21_V_per_m2": -1.08, "asymmetry": 0.53}, "C7": {"Vzz_1e21_V_per_m2": 2.71, "asymmetry": 0.17}, "C8": {"Vzz_1e21_V_per_m2": 2.71, "asymmetry": 0.18}, "C9": {"Vzz_1e21_V_per_m2": 5.41, "asymmetry": 0.08}, "H1": {"Vzz_1e21_V_per_m2": 2.69, "asymmetry": 0.02, "isotope": "2H", "quadrupole_coupling_size_MHz": 0.186, "highest_NQR_line_MHz": 0.14}, "H2": {"Vzz_1e21_V_per_m2": 2.69, "asymmetry": 0.02, "isotope": "2H", "quadrupole_coupling_size_MHz": 0.186, "highest_NQR_line_MHz": 0.14}, "H3": {"Vzz_1e21_V_per_m2": 2.82, "asymmetry": 0.07, "isotope": "2H", "quadrupole_coupling_size_MHz": 0.195, "highest_NQR_line_MHz": 0.149}, "H4": {"Vzz_1e21_V_per_m2": 2.71, "asymmetry": 0.02, "isotope": "2H", "quadrupole_coupling_size_MHz": 0.187, "highest_NQR_line_MHz": 0.141}, "H5": {"Vzz_1e21_V_per_m2": 2.79, "asymmetry": 0.07, "isotope": "2H", "quadrupole_coupling_size_MHz": 0.193, "highest_NQR_line_MHz": 0.148}, "H6": {"Vzz_1e21_V_per_m2": 2.75, "asymmetry": 0.02, "isotope": "2H", "quadrupole_coupling_size_MHz": 0.19, "highest_NQR_line_MHz": 0.143}, "H7": {"Vzz_1e21_V_per_m2": 2.87, "asymmetry": 0.07, "isotope": "2H", "quadrupole_coupling_size_MHz": 0.199, "highest_NQR_line_MHz": 0.152}, "H8": {"Vzz_1e21_V_per_m2": 2.86, "asymmetry": 0.06, "isotope": "2H", "quadrupole_coupling_size_MHz": 0.197, "highest_NQR_line_MHz": 0.151}, "O": {"Vzz_1e21_V_per_m2": -18.7, "asymmetry": 0.37, "Vzz_axis": "at 90° to its shortest bond (to C)", "isotope": "17O", "quadrupole_coupling_size_MHz": 11.6, "highest_NQR_line_MHz": 3.38}}}, "structure": {"cell": {"a": 6.023, "b": 12.646, "c": 8.518, "beta": 105.67}, "sites": [["C", "4e", 0.0551, 0.0201, 0.2588], ["C", "4e", 0.112, 0.6563, 0.5071], ["C", "4e", 0.1202, 0.1582, 0.0799], ["C", "4e", 0.15, 0.5685, 0.8769], ["C", "4e", 0.1803, 0.5264, 0.3175], ["C", "4e", 0.1973, 0.7148, 0.6667], ["C", "4e", 0.2026, 0.0914, 0.2125], ["C", "4e", 0.2632, 0.5943, 0.448], ["C", "4e", 0.3044, 0.6399, 0.8074], ["H", "4e", 0.0073, 0.6144, 0.8988], ["H", "4e", 0.054, 0.7575, 0.6931], ["H", "4e", 0.2388, 0.21, 0.0409], ["H", "4e", 0.257, 0.5373, 0.9922], ["H", "4e", 0.2969, 0.0263, 0.7782], ["H", "4e", 0.3323, 0.7287, 0.1613], ["H", "4e", 0.3854, 0.0905, 0.2752], ["H", "4e", 0.4461, 0.5954, 0.5098], ["O", "4e", 0.487, 0.1351, 0.6383]], "relaxed_in": "r²SCAN+rVV10", "starting_structure": "a measured one from the Crystallography Open Database"}, "ground_state": {"method": "r²SCAN+rVV10", "program": "dft", "energy_above_hull_meV_per_atom": 176, "magnetic_order": "none"}, "notes_on_the_results": {"notes": ["By Löwdin's projections, O's p orbital along the axis of Vzz holds 1.86 electrons, and the two across it 1.43 each on average. These counts move charge from anions to cations, so they compare only between sites with like neighbours, and to about 0.03 electron. In our tests such counts followed large changes of a gradient, but not always those of about 10%."]}, "run_times": {"this_property": ["r²SCAN+rVV10 single point with electric field gradients (72 atoms, 72 k-points): 29 s on 16 vCPUs (Intel Xeon).", "r²SCAN+rVV10 single point (72 atoms, 72 k-points): 56 s on 16 vCPUs (Intel Xeon).", "Together these used 23 vCPU-minutes."]}}